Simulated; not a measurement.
{"film": "amorphous In–Ga–Zn oxide (In:Ga:Zn = 3:1:2)", "defect": "one H in an oxygen vacancy", "series": "Single H atoms in oxygen vacancies in amorphous In–Ga–Zn oxide (In:Ga:Zn = 3:1:2), from site to site", "method": "Plane-wave PAW DFT in our DFT code, at the one k-point (¼, ¼, ¼) and at the film's own fixed lattice. r²SCAN found the structures, with the middle of a smooth cutoff at 330 eV in the searches and then at 540 eV. HSE06, DD-PBE0 and HISS are single points at those structures, at 510 eV. DD-PBE0 has 1/ε∞ = 0.26 of exact exchange, by the film's calculated ε∞, and HISS is a double range-separated hybrid. An even number of electrons was relaxed without spin, and then tested for a lower magnetic state in r²SCAN, but in the hybrids only at saddles with a narrow gap. \"HSE06, relaxed\" is no single point, but has each structure converged again in HSE06. At each charge DFT relaxed starting structures about the site, and for a full shell that stayed there a learned potential proposed more. The lowest form at the site was taken, which needn't be the lowest in the cell. Where hops were searched, it then settled, step by step, into any lower minimum that it reaches with its electrons kept, either over less than 0.2 eV or, if that minimum is no hop away, by a way no higher than its lowest hop. Values are for the settled form unless they say otherwise. Only forms with the H on metal were searched, and a hydroxyl beside trapped electrons may lie lower. Further electrons count as the defect's if a metal within 4.2 Å of the H has a good share of them, so their trap may be a new bond beside it. Some starts at −1 moved metals or an O by 1 to 3 Å to make room for one, and how fast such a form arises is unknown. The learned potential followed up only the first round of those starts, and only where that gave a new or lower form. A formation energy has the Fermi level at the conduction edge, counts O from ½O₂ and H from ½H₂ at rest, and has Kumagai and Oba's correction for a charge's images. A level (q/q′) is the Fermi level at which those charges tie. Levels are counted from the same method's conduction edge in the perfect cell, with its atoms at rest, so a negative one is in the gap and a positive one in the band. That edge is at Γ, from a 2×2×2 mesh. Electrons that spread over more than a quarter of the atoms are the band's, and give no value. Atoms' shares and charges, lengths and harmonic wavenumbers are r²SCAN's. A free energy adds the ideal gas and three modes for each atom that comes or goes, and no other change in the film's vibrations or edges. To see whether the glass itself had relaxed, each full shell's form was undone, with any missing O put back in the best of up to 25 holes. A form one hop away wasn't, and may include such a gain. It's the end of one of the lowest few hops, and others may end lower. In, Ga and Zn count as bonded to O within 2.65, 2.35 and 2.5 Å, and to H within 2.45, 2.2 and 2.25. A bond to O is broken or made if it passes that by 0.15 Å on both sides. Coordinates are in Å from the O, the vacant site, the H or the middle of two H.", "film's_making": "The film is modelled by 7 cubic, periodic and stoichiometric cells of 168 atoms, with no surface and no hydrogen of their own. A learned potential cooled each from a melt, at 10 K/ps from 1,900 to 700 K, at no pressure. 1 more of this film's cells was dropped for beginning to crystallise. r²SCAN relaxed the cells to zero pressure, though a cube keeps a shear stress of about 1 GPa, and aged them: it put a vacancy (neutral, and +2) or a proton at each O, or a hydride beside each metal atom, relaxed, undid that and relaxed again, and kept any form that was over 0.04 eV lower with no O–O or metal–metal bond. A wider search can still find lower ones. A sputtered or ALD film isn't made so, and its structure may differ.", "known_errors": "At 34 sites r²SCAN's search was repeated with twice the effort and another seed. Of their 60 forms, 49 kept their energy within 0.05 eV. Seven came out lower, by up to 0.4 eV (about 30% of r²SCAN's gap), and four higher, by up to 0.75. Forms in five compositions were relaxed again in cells eight times as large, in r²SCAN at the lower cutoff and with no new search. Some bare vacancies then gave their electrons to the band, and fell by 0.4 to 1.5 eV (30% of r²SCAN's gap or more), so the small cell can hold forms that a film wouldn't. They were all three neutral ones whose filled level lay within 0.3 eV of the conduction edge, three of 13 from there to 0.7, and seven of nine at +1 within 0.6, but none of 13 deeper forms. With electrons kept at the defect, 39 levels moved by 0.05 eV (root mean square; 4% of that gap), and 81 formation energies by 0.06, but 20 others, in which more than five atoms move over 0.5 Å, by 0.18 (15%). At the same structures, 16 r²SCAN levels differed in VASP by 0.04 eV, and 40 formation energies by 0.07 (root mean squares; 3 and 5% of the gap). From each method's conduction edge, 29 levels lay on average 0.57 eV higher in r²SCAN than in the RPA with G₀W₀'s edge, and 0.40 higher in HSE06 (19 and 14% of G₀W₀'s gap). DD-PBE0's and HISS's differed from the RPA's by 2 and 5% of it (root mean squares), though their gaps are 17% wider. Those tests were made before starts that rearrange the film were added at −1. With about twice the starts, that form's energy then stayed within 0.05 eV at 11 of 16 sites, fell at two, by up to 0.7 eV (about half of r²SCAN's gap), and rose at three, by up to 0.5. In cells eight times as large, 20 forms with two electrons trapped beside one H were relaxed again too. Five of the nine whose filled level lay over r²SCAN's conduction edge or within 0.3 eV of it gave them to the band, but none of 11 deeper ones. With their electrons kept, their levels moved by 0.05 eV (root mean square; 3% of r²SCAN's gap). ", "lab_check": "We found no measured thermodynamic level or formation energy of this defect in an amorphous film, so those and their trends with composition are unchecked. In crystalline ZnO, r²SCAN makes H on an O site a shallow donor, as is observed. Five of hydrogen's harmonic wavenumbers in crystalline ZnO and In₂O₃ were 5.3% from measured ones in r²SCAN (root mean square, with the stretches' anharmonicity taken out), which just misses our bar of 5%. This defect's two were 8% low and 5% high. HSE06's gap of amorphous InGaZnO₄ is 21% under measured ones, and DD-PBE0's and HISS's are 8 to 9% over.", "cell": {"atoms": "In36 Ga12 Zn24 O96", "side_Å": 12.89, "film's_density_g/cm³": 6.19}, "site": "cell 7, site 112 (In3Ga), an O that was chosen at random, apart from its cell's others", "that_O_in_the_perfect_film": {"its_metals_(and_how_many_O_each_has)": "Ga at 1.89 Å (5 O), In at 2.14 Å (6 O), In at 2.21 Å (6 O), In at 2.37 Å (5 O)", "Bader_charge_e": -1.31, "electron's_potential_energy_over_the_mean_at_O_eV": 0.18, "atoms_within_3.5_Å_xyz": "O 0.00 0.00 0.00; Ga -0.19 -1.48 1.15; In -2.11 0.18 -0.26; In 1.90 -0.82 -0.77; In 0.57 2.23 -0.56; O 0.46 -2.51 -0.45; O 2.00 1.15 -1.56; O -0.27 0.06 2.79; O -1.53 2.24 -0.92; Zn -0.31 -1.80 -2.30; O -2.04 -1.72 1.23; O -1.89 -0.72 -2.18; O 2.54 -0.62 1.41; O 1.19 2.32 1.47; O -2.52 1.37 1.48; O 1.45 -1.26 -2.91"}, "cell's_gap_eV": {"r²SCAN": 1.17, "HSE06": 2.23, "DD-PBE0": 3.02, "HISS": 3.18, "HSE06, relaxed": 2.19}, "calculated_static_permittivity_in_the_correction": 13.9, "charges": [{"charge": "+1", "starting_structures": "28", "hydrogen_is": "H on metal", "hydrogen": [{"nearest_O_Å": 2.442, "its_metals": "Ga at 1.71 Å (4 O), In at 1.97 Å (5 O)", "Bader_charge_e": -0.47}], "from_the_chosen_site_Å": 0.32, "film's_change": {"furthest_move": "O by 0.38 Å", "bonds_made": "1 Zn–O"}, "atoms_within_3.5_Å_xyz": "H 0.00 0.00 0.00; Ga -0.01 -1.36 1.03; In -1.91 0.22 -0.42; O 0.64 -2.27 -0.63; O -0.02 0.12 2.52; In 2.21 -0.83 -0.96; O -1.85 -1.65 1.10; O 1.89 1.11 -1.67; O -1.31 2.26 -1.07; In 0.78 2.63 -0.87; O -1.58 -0.59 -2.35; O -2.31 1.40 1.33; O 1.41 2.39 1.18; O 2.74 -0.54 1.18; Zn -0.04 -1.69 -2.58; O 0.80 -2.45 2.26", "H's_wavenumbers_cm⁻¹": [1386, 1080, 839], "formation_energy_eV": {"r²SCAN": 2.58, "HSE06": 2.55, "DD-PBE0": 2.91, "HISS": 3.14, "HSE06, relaxed": 2.64}, "of_which_the_images'_correction_in_r²SCAN_eV": 0.07, "to_add_for_a_free_energy_eV": {"for its O, against 0.2 bar of O₂": {"100 °C": -0.39}, "for its H, against 0.05 bar of H₂": {"100 °C": 0.32, "250 °C": 0.45}, "note": "Those two gases can't be in equilibrium together. In H₂, water sets a far lower potential for O, which wasn't calculated."}}, {"charge": "0", "starting_structures": "10, of which 6 gave electrons to the conduction band", "hydrogen_is": "H on metal", "hydrogen": [{"nearest_O_Å": 2.534, "its_metals": "In at 1.87 Å (5 O), In at 2.19 Å (5 O)", "Bader_charge_e": -0.49}], "trapped_electrons": {"of_the_highest_filled_level": "Ga with 3 O has 34% (and gains 0.62 e)"}, "from_the_chosen_site_Å": 0.13, "film's_change": {"furthest_move": "O by 2.04 Å", "move_over_0.5_Å": "2 O, 1 Zn and 1 Ga", "bonds_broken": "2 In–O, 1 Ga–O and 4 Zn–O", "bonds_made": "1 Ga–O and 3 Zn–O"}, "trapped_electrons'_Kohn–Sham_level_eV": {"r²SCAN": -0.42, "HSE06": -1.02, "DD-PBE0": -1.77, "HISS": -1.71}, "formation_energy_eV": {"r²SCAN": 5.51, "HSE06": 5.37, "DD-PBE0": 5.39, "HISS": 5.73}}, {"charge": "−1", "starting_structures": "127, of which 93 gave electrons to the conduction band, 3 went to another place or bonding and 1 trapped their charge elsewhere in the film", "hydrogen_is": "H on metal", "hydrogen": [{"nearest_O_Å": 2.594, "its_metals": "In at 1.86 Å (5 O), In at 2.15 Å (5 O)", "Bader_charge_e": -0.49}], "trapped_electrons": {"of_the_highest_filled_level": "Ga with 3 O has 28% (and gains 0.97 e), Zn with 4 O has 8% (and gains 0.14 e)", "closest_of_those_metals": "Ga–Zn at 2.79 Å, against 3.15 in the perfect film"}, "from_the_chosen_site_Å": 0.08, "film's_change": {"furthest_move": "O by 2.13 Å", "move_over_0.5_Å": "2 O, 1 Zn and 1 Ga", "bonds_broken": "1 In–O, 1 Ga–O and 4 Zn–O", "bonds_made": "2 Zn–O"}, "atoms_within_3.5_Å_xyz": "H 0.00 0.00 0.00; In -1.86 0.06 -0.06; In 1.88 -0.80 -0.67; O 0.50 -2.50 -0.47; In 0.61 2.50 -0.64; O 1.88 1.15 -1.49; Ga -0.03 -2.32 1.38; O -1.48 2.19 -0.82; O -1.79 -0.76 -2.07; O -1.89 -1.76 1.24; O 2.51 -0.51 1.34; O 1.21 2.33 1.43; Zn -0.26 -1.84 -2.37; O -0.22 0.08 3.03; O -2.41 1.31 1.62; O 1.49 -1.25 -2.88; In 1.74 0.79 2.91", "H's_wavenumbers_cm⁻¹": [1408, 784, 668], "trapped_electrons'_Kohn–Sham_level_eV": {"r²SCAN": -0.04, "HSE06": -0.59, "DD-PBE0": -1.32, "HISS": -1.1, "HSE06, relaxed": -0.71}, "formation_energy_eV": {"r²SCAN": 5.74, "HSE06": 5.36, "DD-PBE0": 5.04, "HISS": 5.42, "HSE06, relaxed": 5.35}, "of_which_the_images'_correction_in_r²SCAN_eV": 0.09, "to_add_for_a_free_energy_eV": {"for its O, against 0.2 bar of O₂": {"100 °C": -0.39}, "for its H, against 0.05 bar of H₂": {"100 °C": 0.29}, "note": "Those two gases can't be in equilibrium together. In H₂, water sets a far lower potential for O, which wasn't calculated."}}], "level_(+1/−1)_from_the_conduction_edge_eV": {"r²SCAN": 1.58, "HSE06": 1.4, "DD-PBE0": 1.07, "HISS": 1.14, "HSE06, relaxed": 1.36}, "stable_charge_at_the_conduction_edge,_before_any_hop": {"r²SCAN": "+1", "HSE06": "+1", "DD-PBE0": "+1", "HISS": "+1", "HSE06, relaxed": "+1"}, "those_methods_agree_on_it": true, "formation_energy_of_this_site's_vacancy_with_no_H,_before_any_settling_elsewhere,_by_charge_eV": {"+2": {"r²SCAN": 2.35, "HSE06": 2.36, "DD-PBE0": 3.06, "HISS": 3.24, "HSE06, relaxed": 2.47}, "0": {"r²SCAN": 4.18, "HSE06": 3.91, "DD-PBE0": 3.96, "HISS": 4.43, "HSE06, relaxed": 3.93}}, "energy_of_filling_it_from_H₂,_for_each_H,_with_electrons_at_the_conduction_edge_eV": {"from charge 0 to +1": {"r²SCAN": -1.6, "HSE06": -1.36, "DD-PBE0": -1.06, "HISS": -1.28, "HSE06, relaxed": -1.29}, "from charge +2 to +1": {"r²SCAN": 0.23, "HSE06": 0.19, "DD-PBE0": -0.15, "HISS": -0.09, "HSE06, relaxed": 0.17}}, "notes": ["At charge 0, in relaxed HSE06, the electrons lie in the conduction band, so there is no value.", "At charge 0, in r²SCAN, the highest filled level lies over the conduction edge or within 0.6 eV of it, so in a larger cell the band may take its electrons.", "At charge 0, the program warns of gap_may_close in relaxed HSE06.", "At charge 0, relaxing in HSE06 led to another structure, with a move of 1.0 Å, so that has no value.", "At charge −1, in r²SCAN, the highest filled level lies over the conduction edge or within 0.3 eV of it, so in a larger cell the band may take its electrons.", "At charge −1, a start whose charge was trapped further off, and so doesn't count as this defect's, lay 0.6 eV lower in the search.", "At charge −1, the film doesn't go back once the defect is undone, but in r²SCAN stays 0.66 eV over where it began."], "note_on_the_runs": "A run of rough relaxations has up to four, with the time of all and the steps of the longest.", "run_times": ["rough r²SCAN relaxations of a search, in our DFT code, 15 runs (168 atoms): 68 to 359 s each on 8 vCPUs (AMD EPYC, Intel Xeon).", "relaxations with a learned potential, and not DFT, 2 runs (168 atoms): 7 to 9 s each on one shared H100.", "rough r²SCAN relaxations of a search, in our DFT code, 61 runs (168 atoms): 113 to 5,050 s each on 4 vCPUs (AMD EPYC, AMD EPYC 9755, Intel Xeon).", "r²SCAN relaxation and single point, in our DFT code, 5 runs (168 atoms): 251 to 920 s each on 8 vCPUs (AMD EPYC, AMD EPYC 9755).", "single points in HSE06, DD-PBE0, HISS, with the search for lower states, in our DFT code, 3 runs (168 atoms): 40 to 89 s each on one H100.", "HSE06 relaxation and single point, in our DFT code, 3 runs (168 atoms): 23 to 74 s each on one H100.", "single points in HSE06, DD-PBE0, HISS, with the search for lower states, in our DFT code, 2 runs (168 atoms): 41 to 47 s each on one H200.", "HSE06 relaxation and single point, in our DFT code, 2 runs (168 atoms): 22 to 31 s each on one H200.", "r²SCAN force constants by finite differences, in our DFT code, 3 runs (168 atoms): 181 to 400 s each on 8 vCPUs (AMD EPYC, AMD EPYC 9755).", "the molecule O₂ in each method, in our DFT code (2 atoms): 46 s on one H200.", "the molecule H₂ in each method, in our DFT code (2 atoms): 46 s on one H200.", "r²SCAN relaxation and single point, in our DFT code (168 atoms): 12 s on one H200.", "single points in r²SCAN, HSE06, DD-PBE0, HISS, with the search for lower states, in our DFT code (168 atoms): 132 s on one H200.", "single points in HSE06, with the search for lower states, in our DFT code (168 atoms): 43 s on one H200."]}